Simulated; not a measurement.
{"formula": "La2Cu2O5", "space_group": "C2/m", "property": "relaxed structure and formation energy", "method": {"name": "r²SCAN", "program": "dft", "known_error": "On oxides and halides in our tests, it missed measured formation enthalpies by 0.07 eV per atom and volumes by 1% on average. Its competing phases and elements may have used any of our builds. Put on one zero, their energies agreed within 0.13 meV per atom in nine of ten, but about one magnetic run in fifty ended in another state."}, "notes": ["A learned potential took the relaxation's first steps, and DFT finished it. No distortion of lower symmetry was looked for, except any that an order of spins or orbitals brings, so the crystal may be unstable against one.", "The hull is built from a list of measured and predicted phases of these elements, in the same method. Most of those were relaxed by a learned potential and then loosely by DFT, which in a few left the potential's cell as it was.", "In our tests the cohesive energies of 22 transition metals missed by 0.4 eV per atom on average, and a compound carries its elements' errors in proportion.", "A label such as O1 counts that element's sites, in the structure's order.", "The formation energy is relative to double hcp La, fcc Cu and O₂ molecules.", "Its gap is called direct or indirect in the zone of the magnetic cell, which is twice as large as the crystal's primitive cell and folds its bands.", "r²SCAN can choose the wrong magnetic order, or give one to a crystal that really has none."], "caution": "Some of these results are doubtful; see the notes after them.", "structure": {"cell": {"a": 13.105, "b": 4.032, "c": 5.105, "beta": 110.34}, "sites": [["La", "4i", 0.3811, 0, 0.6791], ["Cu", "4i", 0.0955, 0, 0.7923], ["O", "2a", 0, 0, 0], ["O", "4i", 0.185, 0, 0.5765], ["O", "4i", 0.4123, 0, 0.2077]], "relaxed_in": "r²SCAN", "before_relaxation": {"source": "a calculated one from the Alexandria database", "space_group": "C2/m", "cell": {"a": 13.12, "b": 4.095, "c": 5.091, "beta": 109.93}, "sites": [["La", "4i", 0.3811, 0, 0.6787], ["Cu", "4i", 0.0946, 0, 0.7881], ["O", "2a", 0, 0, 0], ["O", "4i", 0.1851, 0, 0.5718], ["O", "4i", 0.4121, 0, 0.2091]]}}, "values": {"formation_energy_eV_per_atom": -2.381, "energy_above_hull_meV_per_atom": 26, "cohesive_energy_eV_per_atom": 5.7, "band_gap_eV": 0.97, "gap_is_direct": false, "least_direct_gap_eV": 1.2, "density_g_per_cm3": 6.37, "volume_Å3_per_atom": 14.05, "magnetic_order": "antiferromagnetic", "kind_of_order_is_decided_in_this_method": true, "net_moment_μB_per_formula_unit": 0.0, "dimensions_of_bonding": 3, "is_polar": false, "nearest_neighbours_Å": {"Cu–O": 1.87, "La–O": 2.39}, "neighbours": {"La": "8 O at 2.39 to 2.72 Å and 6 Cu (2 at 3.23, 2 at 3.30 and 2 at 3.34 Å) [LaO₈ cube]", "Cu": "4 O (1 at 1.87, 1 at 1.90 and 2 at 2.02 Å), 1 Cu at 3.16 Å and 6 La (2 at 3.23, 2 at 3.30 and 2 at 3.34 Å) [CuO₄ square]", "O1": "2 Cu at 1.90 Å (180° apart) and 4 La at 2.72 Å", "O2": "1 Cu at 1.87 Å and 3 La (2 at 2.39 and 1 at 2.44 Å)", "O3": "2 Cu at 2.02 Å (174° apart) and 3 La (1 at 2.56, 1 at 2.58 and 1 at 2.59 Å)"}, "shortest_distances_of_other_pairs_Å": {"La–La": 3.65}, "lowest_mixture_of_other_formulas": [{"formula": "La2CuO4", "space_group": "I4/mmm", "share_of_atoms": 0.778, "formation_energy_eV_per_atom": -2.874, "structure_is_from": "the Materials Project"}, {"formula": "CuO", "space_group": "C2/c", "share_of_atoms": 0.222, "formation_energy_eV_per_atom": -0.771, "structure_is_from": "the Materials Project"}], "energy_above_that_mixture_meV_per_atom": 26}, "measured": ["Measured on La2Cu2O5 (Pbam): volume 12.44 Å³/atom (10 K, diffraction).", "Measured on La2Cu2O5 (Pbam): volume 12.53 Å³/atom (diffraction).", "Measured on La2Cu2O5 (Pbam): volume 12.52 Å³/atom (296 K, diffraction)."], "notes_on_the_results": {"notes": ["Through its 8 O, La shares a face with 1 La, edges with 5 La and 6 Cu, and corners with 4 La and 1 Cu. Through its 4 O, Cu shares edges with 6 La, and corners with 1 La and 3 Cu (Cu–O–Cu 174 to 180°).", "Another structure of this formula, a measured one (COD 2005541) in space group Pbam, lies 10 meV per atom below the crystal. That structure has a formation energy of −2.392 eV per atom and 12.4 Å³ per atom, and is listed with 18 atoms in its primitive cell. On its own mesh of k-points, that structure's gap is 0.7 eV in r²SCAN (a full calculation may find another magnetic order, and a gap that differs by about 1 eV).", "The relaxed crystal is itself among the listed phases, one from Alexandria.", "Without a U, the gap in r²SCAN of a compound with moments on an open d shell can be several times too narrow."]}, "run_times": {"relaxation_and_ground_state": ["The learned potential PET-MAD, first guess at the structure, which DFT may not use (9 atoms): 10 s on 4 vCPUs (Intel Xeon).", "r²SCAN single point, 7 runs (9 atoms): from 10 s (72 k-points, spin-polarised) to 23 s (240 k-points, spin-polarised, light settings) on 4 vCPUs (AMD EPYC), summing to 2.0 min.", "r²SCAN single point, 12 runs (spin-polarised): from 7 s (18 atoms, 120 k-points, light settings) to 19 s (9 atoms, 800 k-points) on 16 vCPUs (AMD EPYC), summing to 2.5 min.", "r²SCAN relaxation, 2 runs (spin-polarised): 13 s (9 atoms, 320 k-points, 6 steps) and 20 s (18 atoms, 72 k-points, 5 steps) on 16 vCPUs (AMD EPYC).", "r²SCAN single point (9 atoms, 243 k-points, spin-polarised, light settings): 3.5 min on 4 vCPUs (AMD EPYC).", "r²SCAN single point (9 atoms, 72 k-points, spin-polarised): 12 s on 4 vCPUs (AMD EPYC).", "r²SCAN relaxation (9 atoms, 320 k-points, spin-polarised, 7 steps): 24 s on 16 vCPUs (AMD EPYC).", "r²SCAN single point with band energies, 3 runs (18 atoms, 160 k-points, spin-polarised): from 18 s (bands at 30 k-points) to 76 s (bands at 287 k-points) on 16 vCPUs (AMD EPYC), summing to 2.1 min.", "Together these used 1.9 vCPU-hours."]}}